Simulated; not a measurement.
{"formula": "C16H28N10NiO10", "space_group": "P-1", "property": "refractive index and optical absorption", "method": {"name": "r²SCAN+rVV10 by independent particles, moved to HSE06's gap, without excitons, local fields, phonons or spin–orbit coupling", "program": "dft", "known_error": "We have no test on magnets, and in our tests on 54 other crystals with direct gaps over 1.2 eV, it missed the refractive index measured below the gap by 3% on average."}, "notes": ["In a magnet one shift for all transitions is crude, and those within an ion's own shell, which colour many such crystals, are missing.", "The onsets share the error of HSE06's gap. In our tests on 44 magnetic insulators of 3d metals, HSE06 missed the measured gap, mostly an edge of absorption, by 0.7 eV on average, and was usually too wide.", "Coordinates of k are in the reciprocal axes of the conventional cell.", "The remaining notes are on the crystal's structure and ground state.", "Without a U, the gap in r²SCAN+rVV10 of a compound with moments on an open d shell can be several times too narrow.", "r²SCAN+rVV10 can choose the wrong magnetic order, or give one to a crystal that really has none."], "caution": "The crystal's structure or ground state is in some doubt; see the notes after the results.", "values": {"refractive_index_at_long_wavelengths": 1.65, "electronic_permittivity": 2.71, "refractive_index_at_589_nm": 1.67, "refractive_index_at_589_nm_by_polarisation": {"at 20° from a": 1.58, "at 45° from b": 1.69, "another way at 45° from b": 1.73}, "birefringence_at_long_wavelengths": 0.139, "birefringence_at_589_nm": 0.149, "abbe_number": 44, "onset_of_direct_absorption_at_1_per_μm_eV": 5.55, "onset_above_band_gap_eV": 0.58, "onset_of_direct_absorption_at_10_per_μm_eV": 6.17, "direct_absorption_at_589_nm_per_μm": 0, "efficiency_of_an_ideal_solar_cell_0.5_μm_thick_by_direct_absorption_percent": 0.0}, "structure": {"cell": {"a": 7.468, "b": 8.96, "c": 8.992, "alpha": 95.76, "beta": 106.85, "gamma": 95.74}, "sites": [["Ni", "1a", 0, 0, 0], ["C", "2i", 0.0701, 0.857, 0.3057], ["C", "2i", 0.139, 0.79, 0.5792], ["C", "2i", 0.2474, 0.0718, 0.3466], ["C", "2i", 0.2546, 0.6631, 0.5957], ["C", "2i", 0.2753, 0.0215, 0.489], ["C", "2i", 0.4, 0.6362, 0.7206], ["C", "2i", 0.4361, 0.3119, 0.8611], ["C", "2i", 0.4513, 0.6027, 0.2293], ["O", "2i", 0.014, 0.5447, 0.8226], ["O", "2i", 0.1148, 0.2241, 0.0615], ["O", "2i", 0.2425, 0.9566, 0.9452], ["O", "2i", 0.3101, 0.3746, 0.8994], ["O", "2i", 0.4784, 0.1837, 0.8914], ["N", "2i", 0.1188, 0.9684, 0.2327], ["N", "2i", 0.1619, 0.885, 0.4611], ["N", "2i", 0.2108, 0.5387, 0.4859], ["N", "2i", 0.3192, 0.4372, 0.536], ["N", "2i", 0.4351, 0.4962, 0.678], ["H", "2i", 0.0298, 0.243, 0.7478], ["H", "2i", -0.0101, 0.7435, 0.5464], ["H", "2i", 0.0467, 0.3019, 0.0991], ["H", "2i", 0.0539, 0.4875, 0.2893], ["H", "2i", 0.1843, 0.274, 0.9983], ["H", "2i", 0.1326, 0.5031, 0.8454], ["H", "2i", 0.1728, 0.862, 0.6915], ["H", "2i", 0.306, 0.1763, 0.3191], ["H", "2i", 0.3264, 0.9017, 0.0187], ["H", "2i", 0.3228, 0.0461, 0.9337], ["H", "2i", 0.3244, 0.5365, 0.147], ["H", "2i", 0.3631, 0.0678, 0.6058], ["H", "2i", 0.4088, 0.682, 0.3083], ["H", "2i", 0.475, 0.702, 0.8325]], "relaxed_in": "r²SCAN+rVV10", "starting_structure": "a measured one from the Crystallography Open Database"}, "ground_state": {"method": "r²SCAN+rVV10", "program": "dft", "energy_above_hull_meV_per_atom": 188, "magnetic_order": "ferromagnetic", "kind_of_order_is_decided_in_this_method": false}, "notes_on_the_results": {"notes": ["Every transition is moved up by 1.33 eV, which makes the least direct gap 4.97 eV, as in HSE06. That is also its band gap.", "The transition across r²SCAN+rVV10's least direct gap, at the zone-boundary point k = (0.5, 0, −0.5), is forbidden or nearly so: its Kane energy 2|p|²/m is under 0.01 eV. The first transition at that point whose mean Kane energy is 1 eV or more lies 1.44 eV higher.", "Direct absorption that is under 1 per μm, but can still matter in a thick piece, begins at the least direct gap of 4.97 eV.", "Some polarisation reaches 1 per μm at 5.45 eV, and at 6.13 eV all of them do, a spread of 0.68 eV. The first polarisation lies nearly perpendicular to the ac plane and the last at 17° from a, 78° apart. In between, the strongest absorption falls back to 1.7 per μm, at 5.76 eV.", "Up to 12 eV, the mean ε₂, smoothed by 0.1 eV, has peaks of 2.5 at 6.5 eV, 3.0 at 7.8 eV and 1.4 at 10.5 eV.", "The remaining notes are on the crystal's structure and ground state.", "Its volume ends 6% smaller than in the measured structure from which it began. The calculation leaves out thermal and zero-point expansion.", "The magnetic order is undecided, since the lowest states are too close to rank with confidence. The spins lie 7.5 Å or more apart and hardly couple, so they would be paramagnetic at all but the lowest temperatures."]}, "run_times": {"this_property": ["HSE06 single point with band energies (65 atoms, 12 k-points, bands at 7 k-points, spin-polarised): 56 s on 16 vCPUs (AMD EPYC).", "r²SCAN+rVV10 single point with independent-particle optics (65 atoms, 90 k-points, 262 bands, k·p interpolation between the k-points, spin-polarised): 6.0 min on 16 vCPUs (Intel Xeon).", "r²SCAN+rVV10 single point with independent-particle optics (65 atoms, 90 k-points, 1 k-point for the optics, 99 empty bands, spin-polarised): 3.9 min on 16 vCPUs (Intel Xeon).", "Together these used 2.9 vCPU-hours."]}}